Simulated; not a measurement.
{"formula": "YCo2Al3", "space_group": "Imma", "property": "plasma frequency and Fermi velocity", "method": {"name": "r²SCAN", "program": "The DFT code and BoltzTraP2 26.3.1", "known_error": "In our tests on 28 metals, its plasma frequencies missed the measured ones by 13% in the median and were mostly too high, most of all in the magnets Fe and FeSn, at 1.7 and 2.6 times the measured."}, "notes": ["BoltzTraP2 interpolated the bands from 6749 irreducible k-points. The sums over the Fermi surface are at 300 K, without spin–orbit coupling. The plasma frequency is Drude's, unscreened. All electrons are taken to have one mean free path λ, which isn't calculated. Correlations that make electrons heavier are left out.", "These are the figures of the magnetic order that is given, and can change much with that order.", "The remaining notes are on the crystal's structure and ground state.", "r²SCAN puts the magnetic metals Cr, Fe and Co too low in energy beside many of their compounds, so one that has been made can seem unstable, most of all where that element is among its competing phases.", "r²SCAN can give a metal moments that are too large, or that the real one lacks, and can choose the wrong order."], "caution": "The crystal's structure or ground state is in some doubt; see the notes after the results.", "structure": {"cell": {"a": 7.954, "b": 9.163, "c": 5.228}, "sites": [["Y", "4e", 0, 0.25, 0.7386], ["Co", "8h", 0, 0.078, 0.2266], ["Al", "4c", 0.25, 0.25, 0.25], ["Al", "8f", 0.2568, 0, 0]], "relaxed_in": "r²SCAN", "starting_structure": "a calculated one from the Alexandria database"}, "values": {"plasma_frequency_eV": 4.16, "rms_fermi_velocity_1e5_m_per_s": 4.68, "resistivity_times_mean_free_path_1e-16_ohm_m2": 15.7, "lowest_plasma_frequency_eV": 3.91, "highest_plasma_frequency_eV": 4.49, "resistivity_times_mean_free_path_along_best_axis_1e-16_ohm_m2": 12.9, "resistivity_times_mean_free_path_along_worst_axis_1e-16_ohm_m2": 19.1, "spin_polarisation_of_current_percent": 54}, "ground_state": {"method": "r²SCAN", "program": "dft", "energy_above_hull_meV_per_atom": 78, "magnetic_order": "ferromagnetic", "kind_of_order_is_decided_in_this_method": false}, "notes_on_the_results": {"notes": ["The plasma frequency is 4.49 eV along a, 4.06 along c and 3.91 along b, with a root mean square of 4.16.", "The resistivity times λ is 12.9 × 10⁻¹⁶ Ω m² along a, 16.4 along c and 19.1 along b, with a harmonic mean of 15.7.", "The mean plasma frequency is 3.66 eV for the majority spin and 1.99 eV for the minority spin, which add in squares. In these sums the two spins have 0.18 and 0.30 states per eV and atom, with root-mean-square velocities of 6.71 and 2.83 × 10⁵ m/s. With one relaxation time, the current's spin polarisation is 54%, in favour of the majority spin.", "The remaining notes are on the crystal's structure and ground state.", "The crystal's relaxation began in space group P6/mmm with 6 atoms in the primitive cell, and didn't keep that symmetry.", "Another structure of this formula, one built by analogy with a form of YNi₂Al₃, in space group P6/mmm, lies 20 meV per atom below the crystal.", "The magnetic order is undecided, since an order that lay near or below parallel spins in rougher runs has no final run on this structure."]}, "run_times": {"this_property": ["r²SCAN single point with band energies, 23 runs (12 atoms, 567 k-points, spin-polarised): from 23 s (bands at 128 k-points) to 2.1 min (bands at 613 k-points) on 16 vCPUs, summing to 25 min.", "BoltzTraP2, band interpolation and Boltzmann transport, 4 runs (12 atoms): from 7 s (12 bands, 128 irreducible k-points) to 35 s (13 bands, 2,352 irreducible k-points) on 4 vCPUs (AMD EPYC), summing to 62 s.", "BoltzTraP2, band interpolation and Boltzmann transport (12 atoms, 13 bands, 6,749 irreducible k-points): 2.1 min on 32 vCPUs (AMD EPYC).", "Together these used 7.9 vCPU-hours."]}}